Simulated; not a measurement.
{"material": "amorphous Ge₄₉S₃₇Se₁₄", "nominal_atomic_percent": {"Ge": 49.0, "S": 37.0, "Se": 14.0}, "how_its_cells_were_made": "A learned potential (a NEP) cooled 6 melts of about 100 atoms (starting temperature 1200 K) at 0.7 K/ps, under 0.3 GPa, and another, PET-MAD, annealed them. VASP, in r²SCAN+rVV10 without spin, then relaxed each glass's atoms and volume at 0 K. The melts were cooled under a load, which was chosen to bring six trial glasses near their measured densities. So fast a quench leaves more disorder than a real glass has, and the composition may really crystallise or unmix.", "cells": 6, "density": {"method": "The volume that VASP's r²SCAN+rVV10 gave after the learned potential's quench.", "known_error": "It was about 4% under the measured density in 32 chalcogenide glasses and films.", "g_per_cm3": 3.96}, "thermal_conductivity": {"method": "Calculated by the harmonic theory of Allen and Feldman, in r²SCAN+rVV10 without spin, by our plane-wave PAW DFT code. That relaxed each cell's atoms again at its volume, to 0.003 eV/Å, and found its force constants by perturbation theory, at 300 eV and Γ. They were interpolated to 4×4×4 wavevectors, with the long-ranged forces of the Born charges. Those forces are left out in cells 4 and 6, where the filled and empty levels at that k-point, which may be a defect's, lie within 0.5 eV, and the levels there are smeared by 0.05 eV. A mode's diffusivity sums its couplings to the others by the heat flux, and we gave that sum's delta function a Gaussian's standard deviation of 0.51 to 0.53 meV, which is four spacings of the lower half of the modes. The modes have Bose–Einstein statistics, and the structure is frozen at every temperature. Anharmonicity, the long free paths of sound waves, any electrons' heat and a film's interfaces are left out.", "known_error": "It usually reads low, and it failed its check on changes. For about 35 chalcogenide glasses and films at room temperature, it gave a median of about 0.75 of the measured value, and 0.6 to 1.15 for eight in ten. Most bulk selenides read about 0.7, as did Ge₂Sb₂Te₅, the best-measured film, while one laboratory's films and two Te-rich glasses mostly read high. It followed the changes among bulk Ge–Ga–Se glasses, but among like tellurides it did worse than assuming none. Other temperatures are unchecked, and many such glasses soften or crystallise below 600 K.", "numerical_tests": "In tests on about ten chalcogenide cells, another k-point moved the value at 300 K by up to 4%, and the recommended 500 eV by about 1% at most. Leaving out the Born charges' forces lowered it by 2 to 6%. VASP's force constants, with our own sum, gave 7% more in one cell. Twice the atoms moved GeSe₂'s by −1 ± 3%.", "cautions": ["Some of these results are doubtful; see the notes after them."], "at_300_k_w_per_m_k": 0.235, "its_standard_error_over_the_cells": 0.003, "by_cell_at_300_k_w_per_m_k": {"1": 0.24, "2": 0.247, "3": 0.23, "4": 0.231, "5": 0.224, "6": 0.238}, "thermal_diffusivity_at_300_k_mm2_per_s": 0.15, "by_temperature_w_per_m_k": {"100 K": 0.197, "150 K": 0.218, "200 K": 0.227, "250 K": 0.232, "300 K": 0.235, "400 K": 0.238, "500 K": 0.239, "600 K": 0.24}, "notes_on_the_results": {"cautions": ["In cell 5, some interpolated modes away from Γ are imaginary, and are left out."]}}, "minimum_thermal_conductivity": {"method": "Cahill and Pohl's formula, for comparison, with the speeds of sound from Voigt's averages of VASP's r²SCAN+rVV10 elastic constants. For those a learned potential proposed how the ions follow a strain.", "known_error": "It reads high. For about 35 chalcogenides, the value at 300 K was a median 1.3 times the measured one, and 1.1 to 2.1 for eight in ten. Such cells' Young's moduli average about 14% under the measured ones, so the speeds are probably a little low.", "longitudinal_and_transverse_speeds_km_per_s": [3.2, 1.8], "at_300_k_w_per_m_k": 0.43, "at_high_temperature_w_per_m_k": 0.45}, "thermodynamics": {"method": "Our harmonic sums over the same r²SCAN+rVV10 modes of our DFT code, at constant volume.", "known_error": "They weren't checked against measurements. They leave out anharmonicity, expansion, the glass transition and the configurational entropy.", "heat_capacity_j_per_g_k": {"100 K": 0.258, "150 K": 0.325, "200 K": 0.361, "250 K": 0.381, "300 K": 0.394, "400 K": 0.407, "500 K": 0.414, "600 K": 0.418}, "vibrational_entropy_at_300_k_j_per_k_and_mole_of_atoms": 35.1, "zero_point_energy_mev_per_atom": 33.5}, "vibrations": {"method": "Our sums over the same harmonic r²SCAN+rVV10 modes and Allen–Feldman diffusivities of our DFT code, with the cells pooled. A participation ratio is 1 where all atoms share a mode's energy equally.", "known_error": "They weren't checked against measurements. In four cells of various glasses, VASP's wavenumbers agreed within about 5 cm⁻¹ (root mean square). So small a cell describes the lowest band poorly, and overstates a localised mode's participation ratio.", "columns": ["per cent of the modes", "their mean diffusivity in mm²/s", "per cent of the conductivity at 300 K", "their mean participation ratio at Γ", "per cent of the infrared intensity at Γ, by the Born charges of cells 1, 2, 3 and 5"], "by_wavenumber_per_cm": {"0 to 50": [8.4, 0.445, 26.8, 0.39, 1.8], "50 to 100": [21.5, 0.248, 37.9, 0.45, 5.4], "100 to 150": [18.0, 0.145, 18.4, 0.4, 7.9], "150 to 200": [12.7, 0.08, 7.0, 0.26, 11.6], "200 to 250": [10.6, 0.049, 3.4, 0.17, 13.2], "250 to 300": [11.0, 0.045, 3.1, 0.14, 22.6], "300 to 350": [8.9, 0.04, 2.1, 0.1, 20.7], "350 to 400": [7.4, 0.031, 1.3, 0.08, 14.4], "400 to 450": [1.3, 0.009, 0.1, 0.04, 2.5]}}, "dielectric_response": {"method": "Perturbation theory in r²SCAN+rVV10 by our DFT code, on one shifted k-point, with the ions' part from the harmonic modes at Γ. One soft mode can dominate that part in a cell, so these are medians over cells 1, 2, 3 and 5.", "known_error": "These weren't checked against measurements, and defect levels in a quenched cell's gap can inflate them. In 99 chalcogenide cells the electronic constant was a median 6% above that of a method in VASP, and the static one 9%. In cells 1, 2 and 3, the program warned that the k-points may be too few for this response.", "electronic_dielectric_constant": 10.2, "static_dielectric_constant": 23.0, "mean_born_charges_e": {"Ge": 2.15, "S": -2.14, "Se": -1.82}}, "run_times": ["r²SCAN+rVV10 relaxation, perturbation theory with a field and Allen–Feldman sums in our DFT code, 4 runs (100 atoms): 626 to 718 s each on 16 vCPUs (AMD EPYC).", "r²SCAN+rVV10 relaxation, perturbation theory and Allen–Feldman sums in our DFT code, 2 runs (100 atoms): 572 to 677 s each on 16 vCPUs (AMD EPYC)."]}